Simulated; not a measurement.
{"formula": "BaGa2SnSe6", "space_group": "C2/c", "property": "electric field gradients and quadrupole couplings", "method": {"name": "r²SCAN+rVV10", "program": "dft", "known_error": "In our tests on 74 crystals, 83 quadrupole couplings of various elements lay typically 10% from the measured ones, and within 25% four times in five, though small ones can be far off."}, "notes": ["The gradients are for atoms at rest. Vzz is the tensor's principal value of largest size. A coupling is the size of eQVzz/h, for the isotope's tabulated quadrupole moment Q (Stone, IAEA, INDC(NDS)-0833, 2021). A site's number counts its element's sites in the structure's order.", "Spin–orbit coupling is left out, which can move the gradients at and beside Sn. In our tests it moved some heavy elements' by next to nothing, and Bi's in Bi₂Se₃ by over half."], "caution": "Some of these results are doubtful; see the notes after them.", "values": {"sites": {"Ba": {"Vzz_1e21_V_per_m2": 8.57, "asymmetry": 0.72, "isotope": "137Ba", "quadrupole_coupling_size_MHz": 48.9, "highest_NQR_line_MHz": 26.5}, "Ga": {"Vzz_1e21_V_per_m2": -3.83, "asymmetry": 0.32, "Vzz_axis": "at 25° to its shortest bond (to Se)", "isotope": "69Ga", "quadrupole_coupling_size_MHz": 15.8, "highest_NQR_line_MHz": 8.05}, "Sn": {"Vzz_1e21_V_per_m2": 14.2, "asymmetry": 0.1}, "Se1": {"Vzz_1e21_V_per_m2": -28.8, "asymmetry": 0.93}, "Se2": {"Vzz_1e21_V_per_m2": -24.7, "asymmetry": 0.84}, "Se3": {"Vzz_1e21_V_per_m2": -31.9, "asymmetry": 0.93}}}, "structure": {"cell": {"a": 13.845, "b": 12.475, "c": 7.22, "beta": 113.2}, "sites": [["Ba", "4e", 0, 0.1745, 0.25], ["Ga", "8f", 0.2157, 0.0868, 0.8129], ["Sn", "4e", 0, 0.6598, 0.25], ["Se", "8f", 0.1002, 0.4133, 0.1117], ["Se", "8f", 0.1313, 0.0348, 0.0278], ["Se", "8f", 0.1564, 0.2654, 0.6842]], "relaxed_in": "r²SCAN+rVV10", "starting_structure": "a calculated one from the Alexandria database"}, "ground_state": {"method": "r²SCAN+rVV10", "program": "dft", "energy_above_hull_meV_per_atom": 91, "magnetic_order": "none"}, "notes_on_the_results": {"notes": ["By Löwdin's projections, Ga's p orbital along the axis of Vzz holds 0.60 electrons, and the two across it 0.57 each on average. These counts move charge from anions to cations, so they compare only between sites with like neighbours, and to about 0.03 electron. In our tests an imbalance of under 0.2 electron followed the gradient poorly.", "Where the asymmetry is near 1, Vzz's sign and axis say little.", "The remaining notes are on the crystal's structure and ground state.", "At its size, the gap in r²SCAN+rVV10 is typically 20 to 40% too narrow, by our tests, and can be under half the real one."]}, "run_times": {"this_property": ["r²SCAN+rVV10 single point with electric field gradients (20 atoms, 75 k-points): 18 s on 16 vCPUs (AMD EPYC).", "r²SCAN+rVV10 single point (20 atoms, 75 k-points): 19 s on 16 vCPUs (AMD EPYC).", "Together these used 9.9 vCPU-minutes."]}}